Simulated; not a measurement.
{"formula": "C3H15Mo3N3S4", "space_group": "P-1", "property": "effective masses", "method": {"name": "r²SCAN+rVV10 without spin–orbit coupling or phonons, as the bare bands' conductivity masses, averaged over each edge's carriers at 300 K", "program": "The DFT code and BoltzTraP2 26.3.1"}, "notes": ["A carrier's mass is the harmonic mean over directions.", "The distance to the next band is the least at one k-point, among the states within 0.1 eV of the edge.", "A density-of-states mass gives the effective density of states at 300 K, and can lie under the conductivity mass where a band isn't parabolic.", "Coordinates of k are in the reciprocal axes of the conventional cell."], "caution": "Some of these results are doubtful; see the notes after them.", "values": {"electron_mass_mₑ": 12, "electron_masses_by_direction_mₑ": {"at 12° from a": 8.4, "at 18° from [111]": 12, "at 9° from [01−1]": 18}, "electron_density_of_states_mass_mₑ": 7.2, "effective_density_of_conduction_states_at_300_K_per_cm3": 4.9e+20, "conduction_bottom_at": "zone-boundary point k = (0, 0.5, −0.5)", "distance_to_the_next_conduction_band_eV": 0.01, "hole_mass_mₑ": 15, "hole_masses_by_direction_mₑ": {"at 19° from b": 9.3, "at 4° from [111]": 18, "at 13° from [1−1−1]": 27}, "hole_density_of_states_mass_mₑ": 8.3, "effective_density_of_valence_states_at_300_K_per_cm3": 6e+20, "valence_top_at": "zone-boundary point k = (0.5, 0, 0)", "distance_to_the_next_valence_band_eV": 0.0}, "structure": {"cell": {"a": 9.07, "b": 9.113, "c": 9.468, "alpha": 117.03, "beta": 103.98, "gamma": 106.09}, "sites": [["N", "2i", 0.072, 0.4012, 0.0983], ["N", "2i", 0.2373, 0.0287, 0.4906], ["N", "2i", 0.3792, 0.7922, 0.796], ["H", "2i", -0.0016, 0.1395, 0.0567], ["H", "2i", 0.0381, 0.6465, 0.0049], ["H", "2i", 0.0597, 0.714, 0.7911], ["H", "2i", 0.0891, 0.5272, 0.192], ["H", "2i", 0.0987, 0.1349, 0.3876], ["H", "2i", 0.0906, 0.9289, 0.2254], ["H", "2i", 0.156, 0.3246, 0.2692], ["H", "2i", 0.1494, 0.5759, 0.5785], ["H", "2i", 0.1367, 0.9336, 0.4809], ["H", "2i", 0.2259, 0.7752, 0.5743], ["H", "2i", 0.279, 0.1409, 0.3445], ["H", "2i", 0.3137, 0.9672, 0.4611], ["H", "2i", 0.3262, 0.6265, 0.5303], ["H", "2i", 0.3324, 0.8745, 0.8662], ["H", "2i", 0.4909, 0.8826, 0.8167], ["Mo", "2i", 0.3042, 0.4513, 0.037], ["Mo", "2i", 0.3816, 0.2848, 0.7743], ["Mo", "2i", 0.4403, 0.6302, 0.9101], ["C", "2i", 0.0391, 0.2808, 0.1625], ["C", "2i", 0.1723, 0.0591, 0.3526], ["C", "2i", 0.2629, 0.6869, 0.6081], ["S", "2i", 0.149, 0.3743, 0.7424], ["S", "2i", 0.2652, 0.1324, 0.9066], ["S", "2i", 0.3719, 0.7798, 0.1613], ["S", "2i", 0.4832, 0.533, 0.324]], "relaxed_in": "r²SCAN+rVV10", "starting_structure": "a measured one from the Crystallography Open Database"}, "ground_state": {"method": "r²SCAN+rVV10", "program": "dft", "energy_above_hull_meV_per_atom": 95, "magnetic_order": "none"}, "notes_on_the_results": {"notes": ["HSE06 puts the valence top at zone-boundary point k = (0, 0.5, −0.5), so the holes' masses may differ from these.", "The gap of these bands, 0.64 eV, is well under HSE06's with spin–orbit coupling, 1.13, so their edges may be other states than the real ones, or have other shapes.", "A check of the slopes at some points suggests that the interpolation makes the holes about 8% too heavy.", "The remaining notes are on the crystal's structure and ground state.", "In our tests on crystals of molecules, so narrow a gap in r²SCAN+rVV10 was typically 25 to 40% narrower than HSE06's."], "on_the_method": {"known_error": "We have no test on crystals of molecules or on bands as narrow as its electrons' and holes', whose masses depend strongly on the functional, and whose real carriers often hop as small polarons."}}, "run_times": {"this_property": ["r²SCAN+rVV10 single point with band energies, 4 runs (56 atoms, 4×4×4 k-mesh): from 20 s (bands at 61 k-points) to 2.0 min (bands at 320 k-points) on 16 vCPUs, summing to 4.0 min.", "BoltzTraP2, band interpolation and Boltzmann transport (56 atoms, 11 bands, 127 irreducible k-points): 5 s on 4 vCPUs (AMD EPYC).", "Together these used 65 vCPU-minutes."]}}